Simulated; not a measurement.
{"material": "amorphous SiO₂/largely crystalline HfO₂ with an oxide layer of 75% W and 25% Lu", "family": "dipole layers between amorphous silica and largely crystalline hafnia", "design": {"dopant": "Lu", "codopant": "W", "share": 75}, "added_cations_1e14_per_cm2": {"Lu": 1.81, "W": 5.44}, "method": "Learned potentials made this structure. NEP89 quenched the two films, and PET-MAD relaxed them, and then, with every mass set to 25 u, melted the middle of the stack at 5000 K, held it at 3200 K for 4.5 ps, cooled it to 1400 K in 9 ps and then to 100 K, and relaxed it. r²SCAN at 500 eV (PAW, Γ point, dipole correction) then relaxed it for up to 12 steps, towards 0.12 eV/Å. Atoms tagged 0 stayed where the potentials put them, and those tagged 2 moved as one body. The undoped stacks' and crystalline oxides' values were calculated beforehand in the DFT code, with the same PAW files. A threshold shift is the vacuum step of a blank, which is the same stack with a layer of HfO₂, less this stack's.", "check_against_measurements": "This method missed its check: for six elements, differences between mean shifts were 0.32 V off, where 0.25 was allowed and predicting no change gives 0.44. That supports a large change's direction, and not its size. The other quantities are unchecked. No measured shift was compared for Lu. No measured shift was compared for W.", "limits": "There is no silicon channel, gate metal or fixed charge, and the layer was put at the interface by hand. The potentials have no explicit long-range electrostatics. PET-MAD's energies favour large dipoles more than r²SCAN's do, so it probably exaggerates differences between layers. The slab's free faces can set its gap. The melt's height is fixed by an assumed volume for each oxide, which the added thickness mostly repeats.", "note": "This is one small glass. Its step scatters from glass to glass by 0.6 to 1.2 V, depending on the layer, so only the mean of many is a prediction. A state's shares are as the DFT code divides it among the atoms, and another division would give other shares.", "zero_of_the_shifts": "The blank only adds HfO₂ to HfO₂, which should shift nothing, yet its vacuum step lies 0.26 ± 0.05 V from that of the stack with no layer, for an unknown cause. So the zero of these shifts is unsure by about that much, and those from the blank were mostly more negative than the measured ones. This layer's mean shift is negative from the blank and positive from the stack with no layer, so the calculation doesn't show which way it moves a threshold.", "threshold_shift_of_all_cells_V": {"mean": -0.038, "standard_error": 0.074, "cells": 126, "mean_from_the_stack_with_no_layer": 0.243}, "r2SCAN": {"vacuum_step_hafnia_less_silica_eV": -1.73, "slab_gap_eV": 3.299, "highest_filled_state_shares": {"O": 0.96, "Si": 0.03, "Hf": 0.0, "W": 0.01, "Lu": 0.0}, "lowest_empty_state_shares": {"O": 0.38, "Si": 0.02, "Hf": 0.01, "W": 0.59, "Lu": 0.0}, "threshold_shift_V": 0.996, "largest_force_left_eV_per_angstrom": 0.085, "dopants": {"Lu": {"effective_coordination_number": 6.11, "oxygen_bond_angstrom": 2.232, "share_of_its_oxygens_on_Si": 0.15, "share_of_its_oxygens_on_Hf": 0.15}, "W": {"effective_coordination_number": 4.51, "oxygen_bond_angstrom": 1.833, "share_of_its_oxygens_on_Si": 0.25, "share_of_its_oxygens_on_Hf": 0.39}}, "Si_O_Si_bridges": 44, "oxygens_on_one_Si": 8, "O_O_bonds": 0}, "structure_from_the_learned_potentials": {"cell_angstrom": [10.5, 10.5, 31.0], "elements": "O O Si O O O O O O O Si O O O Si Si O O Si Si O O Si Si O O Si O Si Si O Si Si Si Si Si O Si Si O Si O Si O O O O O Si O O O O O O Si O O O O O O O Si O O Si O O O O O O Hf Hf Hf O O O Hf O O O O O Hf O O O Hf Hf Hf O O O Hf O O O O O Hf O O O O O O O Hf O O O O Hf O Hf O O Hf Hf O O O Hf O O O O O Hf O Hf Hf Hf Hf O Hf O O O Hf O Hf O O O O O O O O O W O O O Lu W O O O O W O W W W O O O O Lu", "tags": "10100010110100101111011010000011100011111111101011110000100000100001011122112221211122111112122221211212212122121111121221112222222111121112222111111111111111111111111111111", "positions_angstrom": [[8.434, 8.652, 10.319], [10.096, 2.97, 6.364], [1.284, 9.734, 11.555], [10.276, 7.886, 8.487], [8.275, 9.634, 7.844], [0.673, 5.413, 7.606], [7.55, 2.696, 10.044], [6.567, 9.819, 5.699], [1.139, 6.303, 10.037], [2.736, 9.054, 11.911], [7.968, 6.648, 6.713], [7.541, 4.407, 14.985], [10.433, 0.871, 7.909], [6.603, 4.826, 8.705], [6.66, 7.974, 13.003], [10.237, 1.318, 6.354], [9.006, 7.43, 18.121], [6.131, 2.038, 12.812], [10.066, 1.515, 12.28], [2.183, 5.496, 10.957], [8.426, 7.992, 5.857], [3.797, 2.181, 11.423], [8.171, 5.198, 13.694], [3.906, 7.888, 8.263], [3.354, 6.505, 11.429], [9.047, 0.356, 5.73], [1.273, 0.52, 8.74], [5.052, 3.951, 6.884], [8.095, 9.594, 6.231], [8.754, 8.41, 8.796], [10.039, 2.798, 11.257], [3.89, 8.028, 11.307], [3.159, 2.665, 10.006], [2.573, 0.771, 6.2], [4.541, 2.48, 7.334], [5.128, 10.182, 6.364], [0.018, 8.774, 11.992], [0.652, 4.468, 13.545], [9.016, 9.343, 11.641], [7.363, 6.51, 13.225], [6.84, 4.188, 10.152], [5.378, 8.036, 12.003], [4.923, 3.052, 12.231], [2.752, 4.228, 10.143], [1.362, 5.0, 12.243], [2.347, 10.496, 7.635], [9.794, 5.334, 13.803], [4.578, 6.407, 8.114], [9.004, 3.452, 10.22], [8.831, 1.516, 13.467], [8.284, 4.902, 10.61], [7.603, 9.517, 21.341], [7.896, 7.128, 8.282], [5.435, 1.147, 7.046], [3.135, 2.264, 6.538], [9.962, 4.317, 7.326], [9.191, 0.413, 11.372], [4.354, 2.448, 8.941], [2.32, 7.533, 8.024], [6.473, 6.124, 6.356], [8.878, 5.3, 6.603], [1.109, 0.936, 5.519], [4.111, 8.452, 9.764], [0.96, 6.769, 8.5], [9.624, 3.639, 8.773], [4.681, 8.892, 7.249], [5.628, 5.337, 7.507], [1.864, 1.846, 9.492], [3.78, 10.468, 5.44], [1.004, 0.669, 12.311], [8.262, 2.112, 15.784], [1.152, 9.932, 9.932], [5.716, 5.702, 23.549], [6.971, 2.2, 25.131], [8.503, 3.79, 20.2], [8.699, 0.33, 20.25], [8.439, 5.705, 23.736], [5.717, 2.201, 23.548], [5.679, 0.452, 25.505], [3.382, 0.651, 19.899], [5.677, 7.457, 25.505], [1.713, 7.37, 21.19], [0.522, 2.794, 16.794], [3.103, 2.363, 15.828], [0.424, 3.953, 25.497], [9.555, 7.453, 24.024], [1.688, 4.09, 21.642], [7.718, 9.344, 16.394], [9.71, 7.492, 21.906], [5.655, 2.422, 21.368], [5.92, 9.593, 17.777], [6.973, 9.199, 25.131], [4.451, 9.697, 16.415], [3.191, 2.204, 23.745], [5.72, 9.198, 23.547], [9.554, 3.953, 24.023], [0.425, 0.452, 25.498], [7.666, 9.369, 18.953], [8.441, 9.202, 23.737], [4.642, 2.114, 19.756], [10.067, 9.134, 19.911], [4.303, 7.456, 24.035], [1.269, 0.637, 15.198], [8.121, 7.451, 25.554], [2.866, 3.953, 25.557], [4.499, 7.527, 21.963], [5.678, 3.955, 25.506], [8.18, 3.368, 18.213], [8.118, 3.953, 25.549], [1.716, 9.202, 25.13], [6.714, 4.306, 20.857], [0.424, 7.453, 25.498], [3.126, 5.138, 17.121], [6.642, 7.19, 20.645], [8.538, 7.63, 20.188], [4.478, 3.971, 21.961], [0.697, 1.565, 18.345], [0.467, 5.697, 23.541], [5.96, 2.42, 15.281], [1.717, 5.701, 25.129], [6.973, 5.703, 25.13], [4.134, 5.883, 19.685], [4.735, 0.45, 21.794], [9.896, 0.458, 21.886], [9.554, 0.454, 24.025], [3.189, 9.205, 23.745], [2.865, 0.454, 25.56], [3.19, 5.704, 23.743], [0.464, 2.201, 23.543], [8.12, 0.452, 25.552], [4.305, 0.454, 24.036], [1.974, 0.227, 21.307], [0.787, 9.07, 21.506], [0.585, 5.7, 21.331], [5.688, 9.074, 21.392], [4.306, 3.955, 24.034], [7.486, 1.88, 20.671], [5.301, 5.744, 21.33], [9.694, 3.782, 21.875], [0.466, 9.198, 23.543], [8.437, 2.202, 23.736], [1.718, 2.202, 25.129], [2.863, 7.453, 25.558], [0.84, 2.347, 21.482], [3.095, 7.862, 15.201], [1.974, 2.22, 19.718], [5.694, 3.866, 17.278], [7.923, 3.864, 12.769], [4.289, 3.831, 13.443], [6.408, 1.119, 17.784], [0.094, 8.998, 16.485], [7.873, 8.994, 12.731], [5.59, 4.117, 11.159], [1.442, 2.406, 15.293], [1.27, 5.429, 19.278], [5.577, 7.612, 17.278], [2.484, 7.755, 17.976], [2.234, 9.422, 16.428], [6.964, 2.649, 17.06], [5.097, 6.08, 15.12], [0.434, 2.78, 13.56], [5.998, 8.507, 14.404], [2.166, 0.194, 18.205], [7.439, 2.574, 14.05], [9.976, 2.184, 19.888], [9.108, 9.101, 17.456], [4.834, 7.748, 15.601], [2.748, 6.089, 18.54], [4.842, 9.619, 19.512], [1.661, 4.356, 14.814], [9.522, 0.385, 18.159], [9.253, 5.681, 20.154], [4.387, 4.1, 15.5]]}, "structure_after_r2SCAN": {"cell_angstrom": [10.5, 10.5, 31.0], "elements": "O O Si O O O O O O O Si O O O Si Si O O Si Si O O Si Si O O Si O Si Si O Si Si Si Si Si O Si Si O Si O Si O O O O O Si O O O O O O Si O O O O O O O Si O O Si O O O O O O Hf Hf Hf O O O Hf O O O O O Hf O O O Hf Hf Hf O O O Hf O O O O O Hf O O O O O O O Hf O O O O Hf O Hf O O Hf Hf O O O Hf O O O O O Hf O Hf Hf Hf Hf O Hf O O O Hf O Hf O O O O O O O O O W O O O Lu W O O O O W O W W W O O O O Lu", "tags": "10100010110100101111011010000011100011111111101011110000100000100001011122112221211122111112122221211212212122121111121221112222222111121112222111111111111111111111111111111", "positions_angstrom": [[8.419, 8.698, 10.315], [10.096, 2.97, 6.364], [1.179, 9.775, 11.582], [10.276, 7.886, 8.487], [8.275, 9.634, 7.844], [0.673, 5.413, 7.606], [7.517, 2.711, 10.045], [6.567, 9.819, 5.699], [1.1, 6.293, 10.04], [2.642, 9.085, 11.896], [7.968, 6.648, 6.713], [7.703, 4.474, 15.167], [10.433, 0.871, 7.909], [6.603, 4.826, 8.705], [6.51, 8.032, 13.132], [10.237, 1.318, 6.354], [8.508, 7.585, 18.385], [6.026, 2.16, 12.931], [9.932, 1.553, 12.37], [2.15, 5.494, 10.961], [8.426, 7.992, 5.857], [3.778, 2.238, 11.443], [8.137, 5.3, 13.822], [3.906, 7.888, 8.263], [3.291, 6.533, 11.433], [9.047, 0.356, 5.73], [1.273, 0.52, 8.74], [5.052, 3.951, 6.884], [8.095, 9.594, 6.231], [8.754, 8.41, 8.796], [9.953, 2.814, 11.317], [3.812, 8.059, 11.318], [3.158, 2.682, 10.006], [2.573, 0.771, 6.2], [4.541, 2.48, 7.334], [5.128, 10.182, 6.364], [-0.085, 8.823, 12.038], [0.627, 4.518, 13.582], [8.899, 9.364, 11.691], [7.25, 6.602, 13.464], [6.812, 4.202, 10.168], [5.265, 8.056, 12.086], [4.85, 3.163, 12.272], [2.737, 4.247, 10.124], [1.363, 4.967, 12.262], [2.347, 10.496, 7.635], [9.769, 5.407, 13.765], [4.578, 6.407, 8.114], [8.973, 3.46, 10.218], [8.744, 1.684, 13.608], [8.26, 4.901, 10.631], [7.047, 9.709, 21.583], [7.896, 7.128, 8.282], [5.435, 1.147, 7.046], [3.135, 2.264, 6.538], [9.962, 4.317, 7.326], [9.019, 0.453, 11.524], [4.354, 2.448, 8.941], [2.32, 7.533, 8.024], [6.473, 6.124, 6.356], [8.878, 5.3, 6.603], [1.109, 0.936, 5.519], [4.089, 8.456, 9.772], [0.96, 6.769, 8.5], [9.624, 3.639, 8.773], [4.681, 8.892, 7.249], [5.628, 5.337, 7.507], [1.875, 1.843, 9.494], [3.78, 10.468, 5.44], [0.88, 0.7, 12.366], [7.879, 2.118, 15.975], [1.06, 9.972, 9.957], [5.149, 5.849, 23.814], [6.404, 2.347, 25.395], [7.972, 3.93, 20.412], [8.181, 0.496, 20.492], [7.872, 5.851, 24.0], [5.15, 2.348, 23.813], [5.112, 0.598, 25.77], [2.875, 0.794, 20.163], [5.11, 7.604, 25.77], [1.161, 7.516, 21.533], [0.328, 2.865, 16.914], [2.908, 2.37, 15.863], [-0.143, 4.1, 25.762], [8.988, 7.599, 24.288], [1.125, 4.228, 21.908], [7.337, 9.526, 16.638], [9.145, 7.64, 22.17], [5.136, 2.587, 21.623], [5.48, 9.771, 18.024], [6.406, 9.346, 25.395], [4.098, 9.849, 16.572], [2.624, 2.35, 24.01], [5.153, 9.344, 23.812], [8.987, 4.099, 24.287], [-0.142, 0.599, 25.762], [7.196, 9.538, 19.196], [7.874, 9.348, 24.002], [4.127, 2.264, 20.019], [9.542, 9.275, 20.174], [3.736, 7.602, 24.3], [0.986, 0.664, 15.346], [7.554, 7.597, 25.818], [2.299, 4.099, 25.822], [3.962, 7.667, 22.223], [5.111, 4.102, 25.77], [7.696, 3.538, 18.401], [7.552, 4.099, 25.814], [1.149, 9.348, 25.395], [6.189, 4.452, 21.105], [-0.143, 7.599, 25.762], [2.668, 5.19, 17.333], [6.118, 7.355, 20.925], [8.009, 7.771, 20.433], [3.948, 4.125, 22.223], [0.241, 1.73, 18.557], [-0.1, 5.843, 23.806], [5.738, 2.79, 15.326], [1.15, 5.847, 25.394], [6.406, 5.849, 25.395], [3.678, 5.995, 19.902], [4.175, 0.599, 22.05], [9.354, 0.62, 22.142], [8.987, 0.6, 24.289], [2.622, 9.352, 24.009], [2.298, 0.6, 25.824], [2.623, 5.851, 24.008], [-0.103, 2.347, 23.808], [7.553, 0.598, 25.817], [3.738, 0.6, 24.301], [1.441, 0.343, 21.554], [0.238, 9.217, 21.783], [0.046, 5.848, 21.588], [5.151, 9.226, 21.654], [3.739, 4.102, 24.298], [6.964, 2.042, 20.9], [4.782, 5.893, 21.593], [9.128, 3.916, 22.127], [-0.101, 9.344, 23.807], [7.87, 2.348, 24.001], [1.151, 2.349, 25.394], [2.296, 7.599, 25.823], [0.279, 2.488, 21.739], [2.819, 8.011, 15.359], [1.458, 2.345, 19.989], [5.228, 3.975, 17.351], [7.702, 4.021, 12.888], [4.161, 3.996, 13.424], [5.935, 1.29, 17.924], [-0.296, 9.122, 16.789], [7.737, 9.003, 12.762], [5.552, 4.17, 11.162], [1.226, 2.415, 15.406], [0.816, 5.605, 19.536], [5.267, 7.803, 17.427], [2.119, 7.854, 18.184], [1.881, 9.482, 16.678], [6.546, 2.799, 17.18], [4.809, 6.242, 15.322], [0.374, 2.833, 13.642], [5.782, 8.614, 14.495], [1.71, 0.353, 18.421], [7.306, 2.715, 14.19], [9.468, 2.354, 20.106], [8.696, 9.254, 17.723], [4.574, 7.938, 15.728], [2.307, 6.165, 18.737], [4.367, 9.787, 19.739], [1.589, 4.42, 14.896], [9.082, 0.537, 18.421], [8.734, 5.821, 20.4], [3.964, 4.277, 15.495]]}, "run_times": ["melt and quench of 2 cells with the learned potential PET-MAD, 64 runs (173 atoms): 2,756 to 6,761 s each on 4 vCPUs (AMD EPYC, Intel Xeon).", "r²SCAN relaxation, 127 runs (173 atoms): 136 to 1,190 s each on 16 vCPUs (AMD EPYC, Intel Xeon).", "HSE06 single point, 4 runs (173 atoms): 491 to 932 s each on 16 vCPUs (AMD EPYC, Intel Xeon)."]}